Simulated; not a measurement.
{"series": "Core levels of the products of the adsorption of light diatomic gases on Si(100)-(2×1), with one H on each dimer atom", "what_changes": "the molecule", "about": "These values are gathered from the members' own records, and the series may have further members that aren't given here. A pair of members is compared in the methods that have both. The methods disagree on it if two put it in opposite orders, each by more than any stated margin, and it's otherwise too close to tell if one is within that margin. Signs are counted likewise. A percentage is null where the mean size is within the margin. Agreement between methods doesn't show that they're right.", "quantities": [{"quantity": "O 1s binding energy from the clean face's vacuum level, in eV", "methods_and_checks": ["Plane-wave PAW DFT in VASP 6.6.1, as the difference of total energies with and without a core hole, corrected on a surface for the hole's periodic images. Each functional takes the same structure, which r²SCAN+rVV10 in our DFT code relaxed, mostly from a learned potential's proposal. Each element's binding energies are tied to one measured line, so the functionals' agreement on their size shows little, and it's their changes between members that test them. The runs have a frozen core, and on our test molecules r²SCAN's 2p shifts of Al, Si, P and S were on average 6 to 7% larger than all-electron PySCF's, by up to 0.6 eV, and some metals' were off by as large a share or more. A small shift whose initial- and final-state parts nearly cancel can be off by a larger one. A member with unlike atoms of an element gives the sort that its note names. Unless the quantity names an element, that atom can be of another element from one member to the next, as the one that binds comes first. Outside metals each face has its own zero, its vacuum level, so a change of binding energy between faces includes that of their potentials, and spectra wouldn't show it as it stands. Members can differ in their site and coverage, and their own records have the known errors."], "members": [{"member": "CO", "note": "1s of O in CO, bonded to C; its own record has a doubt. Its energy was slow to settle, probably as electrons drifted into a level that the hole pulls down, so every functional's value may include some or all of that transfer.", "r²SCAN": 535.54, "HSE06": 535.56, "PBEsol": 535.59}, {"member": "NO", "note": "1s of O in NO, bonded to N; its own record has a doubt; its sort is unchecked against measurements. Its energy was slow to settle, probably as electrons drifted into a level that the hole pulls down, so every functional's value may include some or all of that transfer.", "r²SCAN": 534.87, "HSE06": 534.96, "PBEsol": 534.83}], "agreement": {"margin": 0.1, "all methods": {"on_each_member's_sign": {"agree": 2, "disagree": 0}, "on_each_pair's_order": {"agree": 1, "disagree": 0}}, "HSE06 against r²SCAN": {"on_each_member's_sign": {"agree": 2, "disagree": 0}, "on_each_pair's_order": {"agree": 1, "disagree": 0}, "mean_difference": 0.055, "mean_absolute_difference_as_percent_of_the_mean_size": 0.0, "mean_absolute_difference_in_changes_between_members_as_percent_of_their_mean_size": 10.4}, "PBEsol against r²SCAN": {"on_each_member's_sign": {"agree": 2, "disagree": 0}, "on_each_pair's_order": {"agree": 1, "disagree": 0}, "mean_difference": 0.005, "mean_absolute_difference_as_percent_of_the_mean_size": 0.0, "mean_absolute_difference_in_changes_between_members_as_percent_of_their_mean_size": 13.4}}}, {"quantity": "shift from the substrate's own line, of a surface atom that the species has changed, in eV", "methods_and_checks": ["Plane-wave PAW DFT in VASP 6.6.1, as the difference of total energies with and without a core hole, corrected on a surface for the hole's periodic images. Each functional takes the same structure, which r²SCAN+rVV10 in our DFT code relaxed, mostly from a learned potential's proposal. Each element's binding energies are tied to one measured line, so the functionals' agreement on their size shows little, and it's their changes between members that test them. The runs have a frozen core, and on our test molecules r²SCAN's 2p shifts of Al, Si, P and S were on average 6 to 7% larger than all-electron PySCF's, by up to 0.6 eV, and some metals' were off by as large a share or more. A small shift whose initial- and final-state parts nearly cancel can be off by a larger one. A member with unlike atoms of an element gives the sort that its note names. Unless the quantity names an element, that atom can be of another element from one member to the next, as the one that binds comes first. Outside metals each face has its own zero, its vacuum level, so a change of binding energy between faces includes that of their potentials, and spectra wouldn't show it as it stands. Members can differ in their site and coverage, and their own records have the known errors."], "members": [{"member": "CO", "note": "2p3/2 of surface Si bonded to H and 2 Si, and to C of the species", "r²SCAN": 0.31, "HSE06": 0.31, "PBEsol": 0.24}, {"member": "NO", "note": "2p3/2 of surface Si bonded to H and 2 Si, and to N of the species; its sort is unchecked against measurements", "r²SCAN": 0.85, "HSE06": 0.84, "PBEsol": 0.72}], "agreement": {"margin": 0.1, "all methods": {"on_each_member's_sign": {"agree": 2, "disagree": 0}, "on_each_pair's_order": {"agree": 1, "disagree": 0}}, "HSE06 against r²SCAN": {"on_each_member's_sign": {"agree": 2, "disagree": 0}, "on_each_pair's_order": {"agree": 1, "disagree": 0}, "mean_difference": -0.005, "mean_absolute_difference_as_percent_of_the_mean_size": 0.9, "mean_absolute_difference_in_changes_between_members_as_percent_of_their_mean_size": 1.9}, "PBEsol against r²SCAN": {"on_each_member's_sign": {"agree": 2, "disagree": 0}, "on_each_pair's_order": {"agree": 1, "disagree": 0}, "mean_difference": -0.1, "mean_absolute_difference_as_percent_of_the_mean_size": 17.2, "mean_absolute_difference_in_changes_between_members_as_percent_of_their_mean_size": 11.1}}}]}